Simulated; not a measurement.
{"formula": "W3Co20B6", "space_group": "Fm-3m", "property": "electric field gradients and quadrupole couplings", "method": {"name": "r²SCAN", "program": "dft", "known_error": "In our tests on 74 crystals, none a known magnet or with a U, 83 quadrupole couplings lay typically 10% from the measured ones, but small ones can be far off, and in four salts with nearly degenerate d orbitals Fe's Mössbauer splittings were mostly 1.6 to 3 times too large."}, "notes": ["The gradients are for atoms at rest. Vzz is the tensor's principal value of largest size. A coupling is the size of eQVzz/h, for the isotope's tabulated quadrupole moment Q (Stone, IAEA, INDC(NDS)-0833, 2021). A site's number counts its element's sites in the structure's order.", "Spin–orbit coupling is left out, which can move the gradients at and beside W. In our tests it moved some heavy elements' by next to nothing, and Bi's in Bi₂Se₃ by over half.", "The gradients are those of the magnetic state, whose order, uneven filling of the orbitals or slight distortion can give a site a gradient or an asymmetry that the structure's symmetry forbids. Where it makes a site's atoms differ, the largest is given. An NQR line leaves out the hyperfine field of that order, which would split it.", "The remaining notes are on the crystal's structure and ground state.", "r²SCAN puts the magnetic metals Cr, Fe and Co too low in energy beside many of their compounds, so one that has been made can seem unstable, most of all where that element is among its competing phases.", "r²SCAN can give a metal moments that are too large, or that the real one lacks, and can choose the wrong order."], "caution": "Some of these results are doubtful; see the notes after them.", "values": {"sites": {"W1": {"Vzz_1e21_V_per_m2": 0.0}, "W2": {"Vzz_1e21_V_per_m2": 0.0}, "Co1": {"Vzz_1e21_V_per_m2": 3.62, "asymmetry": 0.0, "isotope": "59Co", "quadrupole_coupling_size_MHz": 36.7, "highest_NQR_line_MHz": 7.87}, "Co2": {"Vzz_1e21_V_per_m2": -2.81, "asymmetry": 0.93, "isotope": "59Co", "quadrupole_coupling_size_MHz": 28.5, "highest_NQR_line_MHz": 5.53}, "B": {"Vzz_1e21_V_per_m2": 0.36, "asymmetry": 0.0, "Vzz_axis": "along ⟨100⟩", "isotope": "11B", "quadrupole_coupling_size_MHz": 0.352, "highest_NQR_line_MHz": 0.176}}}, "structure": {"cell": {"a": 10.437}, "sites": [["W", "4a", 0, 0, 0], ["W", "8c", 0.25, 0.25, 0.25], ["Co", "32f", 0.3823, 0.3823, 0.3823], ["Co", "48h", 0, 0.172, 0.172], ["B", "24e", 0.2722, 0, 0]], "relaxed_in": "r²SCAN", "starting_structure": "a calculated one from the Alexandria database"}, "ground_state": {"method": "r²SCAN", "program": "dft", "energy_above_hull_meV_per_atom": 60, "magnetic_order": "ferromagnetic"}, "notes_on_the_results": {"notes": ["Among the atoms of B, Vzz lies along 3 different directions.", "By Löwdin's projections, B's p orbital along the axis of Vzz holds 0.96 electrons, and the two across it 1.01 each on average. These counts move charge from anions to cations, so they compare only between sites with like neighbours, and to about 0.03 electron. In our tests an imbalance of under 0.2 electron followed the gradient poorly.", "At Co1 and Co2, a coarser mesh of k-points may change the gradient by up to a quarter, or by 0.04 × 10²¹ V/m² where it is small.", "Where the asymmetry is near 1, Vzz's sign and axis say little."]}, "run_times": {"this_property": ["r²SCAN single point with electric field gradients, 2 runs (29 atoms, spin-polarised): 55 s (7×7×7 k-mesh) and 59 s (6×6×6 k-mesh) on 16 vCPUs.", "r²SCAN single point (29 atoms, 432 k-points, spin-polarised): 82 s on 16 vCPUs (Intel Xeon).", "Together these used 52 vCPU-minutes."]}}